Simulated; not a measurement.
{"formula": "Cs4La3ErS8", "space_group": "R-3m", "property": "band gap", "method": {"name": "HSE06, without phonons or spin–orbit coupling", "program": "our DFT code", "known_error": "In our tests on six semiconductors with 4f electrons in the core, HSE06's gap was narrower than the measured one, mostly an edge of absorption, by 0.35 eV on average and by up to 0.6."}, "notes": ["Whether the gap is direct is left open, since the calculated cell is nearly 4 copies of a smaller one, whose bands it folds together.", "Real 4f levels can lie within the gap, and absorb light below it.", "The remaining notes are on the crystal's structure and ground state.", "Er is calculated as trivalent, with its 4f electrons held in the core, so their moment and levels are left out. Its PAW file is pslibrary's, regenerated with an added f projector that was set by agreement with VASP."], "structure": {"cell": {"a": 8.47, "c": 24.106}, "sites": [["Cs", "3a", 0, 0, 0], ["Cs", "9e", 0.5, 0, 0], ["La", "9d", 0.5, 0, 0.5], ["Er", "3b", 0, 0, 0.5], ["S", "6c", 0, 0, 0.2304], ["S", "18h", 0.1597, 0.8403, 0.5619]], "relaxed_in": "r²SCAN+rVV10", "starting_structure": "a calculated one from the Alexandria database"}, "values": {"band_gap_eV": 3.19, "gap_type": null, "least_direct_gap_eV": null}, "ground_state": {"method": "r²SCAN+rVV10", "program": "our DFT code", "energy_above_hull_meV_per_atom": 13, "band_gap_eV": 2.63, "magnetic_order_without_4f_moments": "none"}, "run_times": {"this_property": ["Our DFT code, HSE06 single point with band energies (16 atoms, 25 k-points, bands at 4 k-points): 7.4 min on 16 vCPUs (Intel Xeon)."]}}